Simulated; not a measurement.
{"defect": "a vacancy of Ge", "place": "1.7 Å into the Si₀.₅Ge₀.₅ from interface 1, the upper (001) face of Si₀.₅Ge₀.₅ under SiO₂", "stack": "HfO₂/SiO₂ on Si₀.₅Ge₀.₅(001)", "series": ["the vacancy at site 85 in a stack of HfO₂/SiO₂ on Si(001), and in stacks of the same bonding, by the channel's share of Ge"], "model": "The clean cell has 289 atoms and is 10.9 × 10.9 Å in the plane. It repeats 16 Å of Si₀.₅Ge₀.₅, 6 Å of amorphous SiO₂, 10 Å of amorphous HfO₂ and 6 Å of amorphous SiO₂, with no vacuum. The cell is a periodic stack of 16 Å of Si₀.₅Ge₀.₅(001), at Si's r²SCAN lattice in the plane, and 10 Å of amorphous HfO₂, of about 9.5 g/cm³, with 6 Å of amorphous SiO₂ between them on each side. The alloy is ordered, and its outermost plane on each face is all Si. The channel's two faces have 24 Si–O and 4 Si–H bonds, and 2 Si–Si between their own atoms. The film has just enough oxygen to close every shell. The learned potentials NEP89 and PET-MAD melted the film and cooled it over about 160 ps, with restraints that kept the faces' chosen bonds, the layers and a small dipole, and kept it from crystallising. It was chosen from several such quenches for a clean gap and a weak field in the channel, in r²SCAN, as HfO₂/SiO₂ on Si(001), whose elements were then changed. r²SCAN made and undid 12 defects in it, to let it settle, and relaxed its atoms and its period. A real interface has many local structures, and this is only one model.", "method": "Plane-wave PAW DFT in our DFT code, with waves that fade out about a cutoff of 510 eV and end at 561, the one k-point (¼, ¼, ¼) and 0.01 eV of Gaussian smearing. The meta-GGA r²SCAN and the screened hybrid HSE06 each relaxed all the atoms, at a fixed lattice. The learned potential PET-MAD, which knows no charge, relaxed 80 starts near this site and proposed 32 forms. Rough neutral single points, and then the relaxed states' orbitals, suggested which charges could be stable with the Fermi level between about -1.6 and 2.5 eV on HSE06's scale below. No charge past ±4 was tried, nor past ±2 in a cell that differs from the clean one only by an O atom or an added H. r²SCAN relaxed the likeliest forms, and some that were built by rule, with the charge +4, +3, +2, +1, 0, −1, −2, −3 or −4. In each charge that it held, it also relaxed any new form among the lowest two that another learned potential found from those forms and 32 or more distortions. That search had two rounds, whose starts and forms are counted together, repeats included. The second had more and other distortions, and handed up to twice as many forms to r²SCAN. HSE06 relaxed the lowest of them and further starts, with the charge +2, +1, 0, −1 or −2. Each charge's lowest state was then solved again, in every functional, with a free spin and a search for lower electronic states. A charge counts only if it stays at the defect. Its periodic images are removed by this study's own solution of Komsa and Pasquarello's model, with a Gaussian charge and a fitted dipole between layers of calculated permittivity, lined up at the far atoms. As a check, HSE06 relaxed each state again in a cell of twice the area, without that search. A layer's band edges are calculated apart, in the same functional on a k-mesh, and lined up by the potential at its inner atoms. They are the bulk material's, and lack a thin layer's confinement, though a monolayer's are those of the lone sheet. A crystal's have r²SCAN's shift from spin–orbit coupling, which nothing else has, and a glass's lie in the tails of its bands. No energy has vibrations or temperature.", "known_errors": "Against 10 measured levels of dangling bonds at Si and SiC under SiO₂, HSE06 was 0.58 eV off on average (28% of the gap). That failed our check, as it did no better between like cases than predicting no change. On Si its +1/0 levels were on average 0.31 eV too low (28%), and its 0/−1 levels 0.13 eV too high (12%). On SiC those of a C adatom over a second-layer C, which may not be the measured centre, were 2.01 eV too high (62%). Against 46 measured levels of main-group defects in bulk crystals, placed in the middle of such stacks' channels, HSE06 gave a value for 43, and was 0.13 eV off on average (7% of the gap). That missed our marks, but beat predicting no change between like cases. Against 24 measured levels of transition metals placed likewise, HSE06 was 0.18 eV off on average (13% of the gap). That passed our check. Against 9 measured levels in insulators, which are less surely assigned, HSE06 gave a value for 7, and was 0.54 eV off on average (8% of the insulator's calculated gap), mostly too low. That missed our marks, but beat predicting no change between like cases. Against 36 measured valence offsets at insulators, HSE06 was 0.73 eV off on average (36% of their size), mostly too low. That missed our marks, but beat predicting no change between like cases. HSE06's isotropic hyperfine couplings were a median of 22% from 9 measured ones. That missed our marks, but beat predicting no change between like cases. This stack's HSE06 barrier for holes from amorphous HfO₂ into amorphous SiO₂, as a mean over its interfaces, is 0.54 eV (53%) under the median of 2 laboratories' measurements. This stack's HSE06 barrier for electrons from Si₀.₅Ge₀.₅ into amorphous SiO₂, as a mean over its interfaces, is 0.75 eV (24%) under one laboratory's measurement. A 4×4 k-mesh moved r²SCAN's formation energies of seven defects by up to 0.03 eV (about 1%) in a stack on Si that is 12 Å wide, and a Si vacancy's by 0.18 eV (about 5%) in one of 11 Å. The search for forms had one round unless the method says two, and it can miss a lower one, above all in a glass. After one round, a harder search put some charge over 0.1 eV lower in r²SCAN in 18 of 70 random defects, by 0.55 eV on average (19% of those formation energies) and up to 1.3. After two, a third round did so in 8 of 50 others, by 0.47 eV on average (23% of those formation energies) and up to 1.0. A state with fewer than two unpaired electrons had our DFT code's light search for lower electronic states, and its standard one lowered none of 180 such states. In 139 defects, VASP's r²SCAN levels on the same structures differed by 0.02 eV on average (0.8% of the first layer's HSE06 gap).", "notes": ["In HSE06's charge +1 every held start rebonded, so that the defect left the site at which it was made, or spread into the glass. A level to a charge that stayed includes that rearrangement, which needn't be undone when the carrier returns.", "In r²SCAN charge −2 lies 0.31 eV lower, by its relaxation alone, once the defect has moved to a site nearby, which isn't counted here.", "In HSE06 these atoms have left their sites in the clean stack, by up to 2.2 Å: in charge 0, −1 and −2, O99. The energies and levels of such a charge include that rearrangement.", "A cell of twice the area moves HSE06's energy of charge +1 by +0.35 eV and −2 by +0.31 eV, so the values aren't converged to better than that.", "At a level outside the gap of Si₀.₅Ge₀.₅, one of the two charges would in time give its carrier to those bands. It stays at the defect here, since this thin cell's gap is wider or its own atoms hold it."], "conventions": "Edges, levels and orbitals count from each functional's own valence edge of Si₀.₅Ge₀.₅, where that layer comes nearest to the defect. A formation energy has the Fermi level there, and exchanges atoms with Ge. A solid element has its r²SCAN structure, a dense k-mesh, and no spin unless it's Cr, Mn, Fe, Co or Ni. Atoms keep their numbers in the clean stack. The near atoms' places count from the defect's centre, with z across the layers. Each is at its periodic image nearest that, so a bond may cross the cell's edge. An IAO charge is an atom's charge in our DFT code's intrinsic atomic orbitals. A distortion includes any shift of whole layers against each other, which so small a cell can exaggerate.", "the_site_in_the_clean_stack_in_HSE06": {"atoms": [{"atom": "Ge85", "bonds_angstrom": ["Si 2.390", "Si 2.398", "Si 2.404", "Si 2.412"], "bond_angles_degrees": [99.8, 102.9, 105.1, 112.7, 115.3, 118.0], "iao_charge": -0.26}], "distances_between_its_neighbours_angstrom": [3.67, 3.77, 3.82, 3.99, 4.04, 4.12]}, "band_edges_eV": {"HSE06": {"Si₀.₅Ge₀.₅": {"valence": 0.0, "conduction": 0.74}, "amorphous SiO₂": {"valence": -4.49, "conduction": 2.98}, "amorphous HfO₂": {"valence": -3.71, "conduction": 1.84}}, "HISS": {"Si₀.₅Ge₀.₅": {"valence": 0.0, "conduction": 0.98}, "amorphous SiO₂": {"valence": -5.02, "conduction": 3.52}, "amorphous HfO₂": {"valence": -4.18, "conduction": 2.18}}, "TASK": {"Si₀.₅Ge₀.₅": {"valence": 0.0, "conduction": 0.72}, "amorphous SiO₂": {"valence": -4.26, "conduction": 4.23}, "amorphous HfO₂": {"valence": -3.43, "conduction": 1.89}}, "r²SCAN": {"Si₀.₅Ge₀.₅": {"valence": 0.0, "conduction": 0.42}, "amorphous SiO₂": {"valence": -3.86, "conduction": 2.5}, "amorphous HfO₂": {"valence": -3.15, "conduction": 1.29}}, "G₀W₀ from HSE06, in the bulk crystal, on HSE06's scale, with no like correction to the defect's levels": {"known_error": "G₀W₀'s edges aren't shown to be better than the hybrids'. It has no vertex terms or vibrations, its gap of Si is 1.41 eV, or 26% over the 1.12 measured at room temperature, and a start from r²SCAN made seven crystals' gaps 6 to 15% narrower.", "Si₀.₅Ge₀.₅": {"valence": -0.55, "conduction": 0.43}}}, "lowest held charges as the Fermi level rises through the gap of Si₀.₅Ge₀.₅": {"HSE06": ["0", "−1", "−2"], "HISS": ["0", "−1"], "TASK": ["0", "−1", "−2"], "r²SCAN": ["0", "−1"]}, "charge_transition_levels": [{"charges": "+1/0", "eV": {"HSE06": -0.47, "HISS": -0.48, "TASK": -0.3, "r²SCAN": -0.47}, "against Si₀.₅Ge₀.₅": {"under the valence edge": ["HSE06", "HISS", "TASK", "r²SCAN"]}, "in_HSE06": {"both_charges_can_be_the_lowest": true, "mass_weighted_distortion_angstrom_root_u": 17.1, "note": "The two charges differ in their bonds, so the distortion and any relaxation energy include that rebonding, which may have a barrier.", "from the edges of Si₀.₅Ge₀.₅, eV": {"over_valence": -0.47, "under_conduction": 1.21}, "from the edges of amorphous SiO₂, eV": {"over_valence": 4.02, "under_conduction": 3.45}, "from the edges of amorphous HfO₂, eV": {"over_valence": 3.24, "under_conduction": 2.31}, "eV in a cell of twice the area": -0.92}}, {"charges": "0/−1", "eV": {"HSE06": 0.24, "HISS": 0.42, "TASK": 0.11, "r²SCAN": 0.0}, "against Si₀.₅Ge₀.₅": {"in the gap": ["HSE06", "HISS", "TASK", "r²SCAN"]}, "in_HSE06": {"both_charges_can_be_the_lowest": true, "from the edges of Si₀.₅Ge₀.₅, eV": {"over_valence": 0.24, "under_conduction": 0.5}, "from the edges of amorphous SiO₂, eV": {"over_valence": 4.73, "under_conduction": 2.74}, "from the edges of amorphous HfO₂, eV": {"over_valence": 3.95, "under_conduction": 1.6}, "at the fixed atoms of charge 0": {"vertical_level_eV": 0.43, "relaxation_energy_eV": 0.19}, "at the fixed atoms of charge −1": {"vertical_level_eV": 0.04, "relaxation_energy_eV": 0.2}, "eV in a cell of twice the area": 0.42}}, {"charges": "−1/−2", "eV": {"HSE06": 0.68, "HISS": 1.0, "TASK": 0.67, "r²SCAN": 0.47}, "against Si₀.₅Ge₀.₅": {"in the gap": ["HSE06", "TASK"], "over the conduction edge": ["HISS", "r²SCAN"]}, "in_HSE06": {"both_charges_can_be_the_lowest": true, "from the edges of Si₀.₅Ge₀.₅, eV": {"over_valence": 0.68, "under_conduction": 0.06}, "from the edges of amorphous SiO₂, eV": {"over_valence": 5.17, "under_conduction": 2.3}, "from the edges of amorphous HfO₂, eV": {"over_valence": 4.39, "under_conduction": 1.17}, "at the fixed atoms of charge −2": {"vertical_level_eV": 0.47, "relaxation_energy_eV": 0.2}, "eV in a cell of twice the area": 0.9}}], "U = E(q+1) + E(q−1) − 2E(q), in eV, by q": {"−1": {"HSE06": 0.44, "HISS": 0.59, "TASK": 0.56, "r²SCAN": 0.47}}, "charge_states": [{"charge": "+1", "formation_energy_eV": {"HSE06": 3.56, "HISS": 4.05, "r²SCAN": 3.5}, "in_HSE06": {"net_spin_moment_mu_B": 1, "atoms": [{"atom": "Si94", "bonds_angstrom": {"O105": 1.628, "O97": 1.634, "Ge86": 2.377, "Si80": 2.456}, "bond_angles_degrees": [106.9, 107.4, 108.4, 108.4, 112.6, 113.0], "iao_charge": 1.11, "iao_charge_in_the_clean_stack": 1.1}, {"atom": "Si77", "bonds_angstrom": {"Si66": 2.364, "Ge69": 2.389, "Si80": 2.39, "Si82": 2.393}, "bond_angles_degrees": [104.9, 105.4, 106.6, 107.6, 108.9, 122.9], "iao_charge": 0.02, "iao_charge_in_the_clean_stack": 0.05}, {"atom": "Si95", "bonds_angstrom": {"O106": 1.618, "O99": 1.623, "Ge84": 2.382, "Si80": 2.481}, "bond_angles_degrees": [103.1, 105.3, 107.5, 109.3, 110.3, 121.1], "iao_charge": 1.11, "iao_charge_in_the_clean_stack": 1.11}, {"atom": "Si80", "bonds_angstrom": {"Si77": 2.39, "Si94": 2.456, "Si95": 2.481}, "bond_angles_degrees": [96.6, 106.5, 109.2], "iao_charge": -0.16, "iao_charge_in_the_clean_stack": 0.07}, {"atom": "Si88", "bonds_angstrom": {"Si91": 2.315, "Si75": 2.321, "Si96": 2.365}, "bond_angles_degrees": [105.9, 112.3, 122.1], "iao_charge": -0.18, "iao_charge_in_the_clean_stack": -0.16}, {"atom": "Ge70", "bonds_angstrom": {"Si62": 2.372, "Ge73": 2.429, "Ge59": 2.448}, "bond_angles_degrees": [102.9, 105.9, 108.0], "iao_charge": 0.0, "iao_charge_in_the_clean_stack": -0.05}, {"atom": "Ge71", "bonds_angstrom": {"Si63": 2.419, "Ge79": 2.47, "Si64": 2.487}, "bond_angles_degrees": [101.8, 102.5, 110.8], "iao_charge": -0.02, "iao_charge_in_the_clean_stack": -0.07}], "distances_across_the_defect_angstrom": {"Si77–Si80": 2.39, "Si94–Si80": 2.46, "Si95–Si80": 2.48, "Si94–Si95": 3.68, "Si94–Si77": 3.88, "Si77–Si95": 3.97}, "new_bonds_angstrom": {"Si77–Si80": 2.39, "Si80–Si94": 2.46, "Si80–Si95": 2.48}, "broken_bonds_angstrom": {"Ge70–Si80": 3.25, "Ge71–Si80": 3.01, "Si80–Si88": 3.58}, "largest_move_of_a_host_atom_angstrom": {"within 5 Å": 1.85, "beyond": 0.35}, "hirshfeld_spins": {"Si88": 0.52}, "hyperfine_couplings_MHz": [{"atom": "Si88", "isotope": "Si-29", "isotropic": -256.7, "principal_values": [-389.8, -190.9, -189.4]}, {"atom": "Si80", "isotope": "Si-29", "isotropic": -58.9, "principal_values": [-64.7, -57.7, -54.4]}, {"atom": "Si77", "isotope": "Si-29", "isotropic": -42.0, "principal_values": [-47.8, -39.6, -38.7]}, {"atom": "Ge83", "isotope": "Ge-73", "isotropic": -31.0, "principal_values": [-34.7, -29.4, -28.9]}], "localised_orbitals": [{"eV": 0.14, "spin": "up", "filling": 0.0, "share_on_the_near_atoms": 0.51, "largest_shares": {"Ge70": 0.22, "Si80": 0.13, "Si95": 0.05, "Ge59": 0.04}}, {"eV": 0.16, "spin": "down", "filling": 0.0, "share_on_the_near_atoms": 0.52, "largest_shares": {"Ge70": 0.2, "Si80": 0.14, "Si95": 0.05, "Ge59": 0.04}}, {"eV": 0.26, "spin": "down", "filling": 0.0, "share_on_the_near_atoms": 0.57, "largest_shares": {"Si88": 0.32, "Si80": 0.05}}], "included_correction_for_periodic_images_eV": -0.13, "near_atoms_angstrom": {"Si80": [0.22, 0.29, -0.51], "Si94": [1.67, -0.95, 1.04], "Si95": [-0.97, 1.61, 1.22], "Si77": [-1.28, -1.31, -1.45], "O105": [0.87, -1.5, 2.34], "O106": [-1.5, 0.92, 2.58], "O99": [0.12, 2.69, 1.75], "O97": [2.84, 0.06, 1.56], "Ge71": [0.03, 2.4, -2.65], "Ge70": [2.51, -0.1, -2.79], "Si82": [-2.66, -2.74, -0.12], "Ge84": [-2.78, 2.72, 0.14], "Ge86": [2.71, -2.84, 0.03], "Si88": [2.75, 2.8, -0.13], "Si66": [-2.71, -0.05, -2.86], "Ge69": [0.03, -2.78, -2.8], "Si91": [3.93, 1.15, 0.98], "Si96": [1.31, 3.77, 1.48], "Ge79": [-1.3, 3.99, -1.3], "Ge73": [4.03, -1.52, -1.52], "Si63": [-1.37, 1.26, -4.26], "Si62": [1.33, -1.48, -4.32], "Si64": [1.36, 3.9, -4.1], "Ge59": [4.02, 1.26, -4.13], "Si75": [4.11, 4.09, -1.5]}}, "change of HSE06's formation energy in a cell of twice the area, eV": 0.35}, {"charge": "0", "formation_energy_eV": {"HSE06": 3.09, "HISS": 3.56, "r²SCAN": 3.03}, "in_HSE06": {"net_spin_moment_mu_B": 0, "atoms": [{"atom": "Si94", "bonds_angstrom": {"O105": 1.622, "O97": 1.635, "O106": 1.667, "Ge86": 2.483}, "bond_angles_degrees": [94.6, 99.3, 105.7, 106.2, 109.6, 139.3], "iao_charge": 1.41, "iao_charge_in_the_clean_stack": 1.1}, {"atom": "Si77", "bonds_angstrom": {"Si66": 2.37, "Ge69": 2.388, "Si82": 2.565}, "bond_angles_degrees": [97.8, 100.5, 110.6], "iao_charge": 0.02, "iao_charge_in_the_clean_stack": 0.05}, {"atom": "Si95", "bonds_angstrom": {"O99": 1.634, "O106": 1.673, "Si96": 2.436, "Ge84": 2.55}, "bond_angles_degrees": [95.6, 104.1, 105.6, 107.1, 115.8, 129.0], "iao_charge": 1.02, "iao_charge_in_the_clean_stack": 1.11}, {"atom": "Si80", "bonds_angstrom": {"Ge71": 2.372, "Ge70": 2.377, "Si88": 2.519}, "bond_angles_degrees": [97.6, 100.6, 107.6], "iao_charge": 0.03, "iao_charge_in_the_clean_stack": 0.07}, {"atom": "Si96", "bonds_angstrom": {"O107": 1.677, "Si88": 2.387, "Si95": 2.436, "Ge87": 2.49}, "bond_angles_degrees": [96.1, 99.8, 105.3, 113.2, 116.5, 122.2], "iao_charge": 0.54, "iao_charge_in_the_clean_stack": 1.1}, {"atom": "O99", "bonds_angstrom": {"Si160": 1.61, "Si95": 1.634}, "bond_angles_degrees": [144.5], "iao_charge": -0.91, "iao_charge_in_the_clean_stack": -0.9}, {"atom": "O106", "bonds_angstrom": {"Si94": 1.667, "Si95": 1.673}, "bond_angles_degrees": [157.6], "iao_charge": -0.89, "iao_charge_in_the_clean_stack": -0.9}, {"atom": "Si160", "bonds_angstrom": {"O220": 1.607, "O99": 1.61, "O169": 1.613, "O236": 1.627}, "bond_angles_degrees": [102.2, 107.8, 108.0, 108.8, 111.8, 117.4], "iao_charge": 1.84, "iao_charge_in_the_clean_stack": 1.84}], "distances_across_the_defect_angstrom": {"Si77–Si80": 2.87, "Si94–Si95": 3.28, "Si94–Si80": 3.52, "Si95–Si80": 3.55, "Si94–Si77": 3.89, "Si77–Si95": 4.11}, "new_bonds_angstrom": {"Si94–O106": 1.67, "Si95–Si96": 2.44, "O99–Si160": 1.61}, "broken_bonds_angstrom": {"Si96–O99": 3.47, "O106–Si160": 3.52}, "largest_move_of_a_host_atom_angstrom": {"within 5 Å": 2.78, "beyond": 0.33}, "localised_orbitals": [{"eV": 0.43, "spin": "both", "filling": 0.0, "share_on_the_near_atoms": 0.62, "largest_shares": {"Si77": 0.18, "Si80": 0.17, "Si88": 0.07, "Si82": 0.07}}], "included_correction_for_periodic_images_eV": 0.0, "near_atoms_angstrom": {"O106": [0.25, 0.26, 1.18], "Si80": [0.96, 0.97, -1.67], "Si94": [1.51, -0.82, 1.31], "Si77": [-1.06, -1.07, -1.6], "Si95": [-0.6, 1.67, 1.44], "O97": [2.84, 0.06, 1.69], "O105": [1.13, -1.8, 2.55], "Si88": [2.42, 2.51, -0.3], "O99": [-1.43, 1.49, 2.84], "Ge84": [-2.56, 2.63, 0.11], "Ge86": [2.59, -2.61, -0.03], "Si82": [-2.57, -2.63, -0.23], "Si96": [1.06, 3.46, 1.41], "Ge69": [0.08, -2.74, -2.86], "Si66": [-2.68, 0.04, -2.94], "Ge70": [2.6, -0.11, -3.0], "Ge71": [-0.07, 2.63, -3.01], "O220": [-0.44, -0.54, 4.15], "Si160": [-1.54, 0.63, 4.19], "O107": [1.79, 3.7, 2.9], "Ge87": [0.01, 5.32, 0.14], "O236": [-3.08, 0.2, 4.51], "O169": [-1.02, 1.55, 5.41]}}, "change of HSE06's formation energy in a cell of twice the area, eV": -0.1, "higher_forms_without_the_electronic_search": {"r²SCAN": [{"eV_higher": 0.2, "net_spin_moment_mu_B": 0, "new_bonds_angstrom": {"Si80–Si94": 2.45, "Si80–Si95": 2.49}, "broken_bonds_angstrom": {"Ge70–Si80": 3.02, "Ge71–Si80": 3.09, "Si80–Si88": 2.74}}, {"eV_higher": 0.44, "net_spin_moment_mu_B": 0, "new_bonds_angstrom": {"Si94–Si251": 2.39, "Si95–O105": 1.66}, "broken_bonds_angstrom": {"O105–Si251": 3.16}}, {"eV_higher": 0.81, "net_spin_moment_mu_B": 0, "new_bonds_angstrom": {"Si92–Si95": 2.51}, "broken_bonds_angstrom": {"Ge84–Si92": 3.88}}, {"eV_higher": 1.52, "net_spin_moment_mu_B": 0, "new_bonds_angstrom": {"Si94–O98": 1.88}}]}}, {"charge": "−1", "formation_energy_eV": {"HSE06": 3.33, "HISS": 3.98, "r²SCAN": 3.03}, "in_HSE06": {"net_spin_moment_mu_B": 1, "atoms": [{"atom": "Si94", "bonds_angstrom": {"O105": 1.637, "O97": 1.64, "O106": 1.657, "Ge86": 2.483}, "bond_angles_degrees": [93.6, 99.9, 103.2, 106.1, 108.4, 142.4], "iao_charge": 1.4, "iao_charge_in_the_clean_stack": 1.1}, {"atom": "Si77", "bonds_angstrom": {"Si66": 2.374, "Ge69": 2.39, "Si82": 2.466}, "bond_angles_degrees": [99.3, 102.1, 106.2], "iao_charge": -0.1, "iao_charge_in_the_clean_stack": 0.05}, {"atom": "Si95", "bonds_angstrom": {"O99": 1.65, "O106": 1.66, "Si96": 2.446, "Ge84": 2.549}, "bond_angles_degrees": [95.0, 104.2, 104.9, 107.3, 114.1, 131.0], "iao_charge": 1.01, "iao_charge_in_the_clean_stack": 1.11}, {"atom": "Si80", "bonds_angstrom": {"Ge71": 2.367, "Ge70": 2.377, "Si88": 2.427}, "bond_angles_degrees": [100.2, 102.6, 104.8], "iao_charge": -0.1, "iao_charge_in_the_clean_stack": 0.07}, {"atom": "Si96", "bonds_angstrom": {"O107": 1.693, "Si88": 2.382, "Si95": 2.446, "Ge87": 2.488}, "bond_angles_degrees": [98.4, 100.3, 104.5, 112.1, 116.6, 121.7], "iao_charge": 0.52, "iao_charge_in_the_clean_stack": 1.1}, {"atom": "O99", "bonds_angstrom": {"Si160": 1.602, "Si95": 1.65}, "bond_angles_degrees": [142.4], "iao_charge": -0.91, "iao_charge_in_the_clean_stack": -0.9}, {"atom": "O106", "bonds_angstrom": {"Si94": 1.657, "Si95": 1.66}, "bond_angles_degrees": [158.2], "iao_charge": -0.88, "iao_charge_in_the_clean_stack": -0.9}, {"atom": "Si160", "bonds_angstrom": {"O99": 1.602, "O220": 1.61, "O169": 1.621, "O236": 1.63}, "bond_angles_degrees": [101.4, 106.8, 107.6, 110.6, 112.5, 116.8], "iao_charge": 1.83, "iao_charge_in_the_clean_stack": 1.84}], "distances_across_the_defect_angstrom": {"Si77–Si80": 3.15, "Si94–Si95": 3.26, "Si94–Si80": 3.45, "Si95–Si80": 3.45, "Si94–Si77": 3.83, "Si77–Si95": 4.07}, "new_bonds_angstrom": {"Si94–O106": 1.66, "Si95–Si96": 2.45, "O99–Si160": 1.6}, "broken_bonds_angstrom": {"Si96–O99": 3.46, "O106–Si160": 3.39}, "largest_move_of_a_host_atom_angstrom": {"within 5 Å": 2.72, "beyond": 0.31}, "hirshfeld_spins": {"Si77": 0.24, "Si80": 0.21, "Si88": 0.07, "Si82": 0.07}, "hyperfine_couplings_MHz": [{"atom": "Si77", "isotope": "Si-29", "isotropic": -511.8, "principal_values": [-559.0, -491.3, -485.2]}, {"atom": "Si80", "isotope": "Si-29", "isotropic": -447.2, "principal_values": [-490.0, -429.0, -422.7]}, {"atom": "Si82", "isotope": "Si-29", "isotropic": -98.1, "principal_values": [-108.5, -94.4, -91.4]}, {"atom": "Si88", "isotope": "Si-29", "isotropic": -88.5, "principal_values": [-100.3, -84.4, -80.8]}], "localised_orbitals": [{"eV": -0.5, "spin": "down", "filling": 1.0, "share_on_the_near_atoms": 0.48, "largest_shares": {"Si77": 0.12, "Si80": 0.12, "Ge70": 0.04, "Ge69": 0.03}}, {"eV": 0.09, "spin": "up", "filling": 1.0, "share_on_the_near_atoms": 0.64, "largest_shares": {"Si77": 0.19, "Si80": 0.19, "Si88": 0.06, "Si82": 0.06}}, {"eV": 0.89, "spin": "down", "filling": 0.0, "share_on_the_near_atoms": 0.61, "largest_shares": {"Si77": 0.19, "Si80": 0.16, "Si88": 0.06, "Si82": 0.06}}], "included_correction_for_periodic_images_eV": -0.08, "near_atoms_angstrom": {"O106": [0.22, 0.24, 1.28], "Si94": [1.51, -0.81, 1.28], "Si80": [1.06, 1.09, -1.56], "Si77": [-1.15, -1.15, -1.46], "Si95": [-0.59, 1.68, 1.41], "O97": [2.83, 0.08, 1.66], "O105": [1.17, -1.8, 2.54], "O99": [-1.41, 1.55, 2.84], "Si88": [2.51, 2.58, -0.31], "Ge84": [-2.56, 2.61, 0.1], "Ge86": [2.58, -2.61, -0.05], "Si82": [-2.65, -2.71, -0.26], "Si96": [1.09, 3.46, 1.39], "Ge69": [0.02, -2.72, -2.82], "Si66": [-2.66, -0.02, -2.9], "Ge70": [2.6, -0.05, -2.97], "Ge71": [-0.02, 2.64, -2.98], "O220": [-0.41, -0.51, 4.15], "Si160": [-1.52, 0.65, 4.16], "O107": [1.78, 3.7, 2.91], "Ge87": [0.0, 5.32, 0.14], "O236": [-3.06, 0.21, 4.49], "O169": [-1.02, 1.56, 5.41]}}, "change of HSE06's formation energy in a cell of twice the area, eV": 0.08, "higher_forms_without_the_electronic_search": {"r²SCAN": [{"eV_higher": 0.42, "net_spin_moment_mu_B": 1, "new_bonds_angstrom": {"Si94–Si251": 2.39, "Si95–O105": 1.66}, "broken_bonds_angstrom": {"O105–Si251": 3.08}}, {"eV_higher": 0.64, "net_spin_moment_mu_B": 1, "new_bonds_angstrom": {"Si80–Si94": 2.62}}, {"eV_higher": 0.97, "net_spin_moment_mu_B": 1, "new_bonds_angstrom": {"Si92–Si95": 2.45}, "broken_bonds_angstrom": {"Ge84–Si92": 3.83}}, {"eV_higher": 1.22, "net_spin_moment_mu_B": 1, "new_bonds_angstrom": {"Ge84–O99": 1.83, "Si94–Si251": 2.38, "Si95–Si96": 2.41, "Si95–O105": 1.65}, "broken_bonds_angstrom": {"Ge84–Si95": 3.2, "Si96–O99": 3.36, "O105–Si251": 3.06}}]}}, {"charge": "−2", "formation_energy_eV": {"HSE06": 4.0, "HISS": 4.98, "r²SCAN": 3.5}, "in_HSE06": {"net_spin_moment_mu_B": 0, "atoms": [{"atom": "Si94", "bonds_angstrom": {"O97": 1.645, "O106": 1.649, "O105": 1.653, "Ge86": 2.48}, "bond_angles_degrees": [92.4, 100.4, 101.1, 106.1, 106.9, 144.9], "iao_charge": 1.39, "iao_charge_in_the_clean_stack": 1.1}, {"atom": "Si77", "bonds_angstrom": {"Si66": 2.392, "Ge69": 2.404, "Si82": 2.421}, "bond_angles_degrees": [97.7, 100.6, 100.9], "iao_charge": -0.22, "iao_charge_in_the_clean_stack": 0.05}, {"atom": "Si95", "bonds_angstrom": {"O106": 1.654, "O99": 1.674, "Si96": 2.45, "Ge84": 2.56}, "bond_angles_degrees": [93.5, 100.1, 105.6, 109.8, 111.5, 133.8], "iao_charge": 0.98, "iao_charge_in_the_clean_stack": 1.11}, {"atom": "Si80", "bonds_angstrom": {"Ge71": 2.374, "Si88": 2.378, "Ge70": 2.395}, "bond_angles_degrees": [100.4, 101.3, 101.8], "iao_charge": -0.2, "iao_charge_in_the_clean_stack": 0.07}, {"atom": "Si96", "bonds_angstrom": {"O107": 1.711, "Si88": 2.376, "Si95": 2.45, "Ge87": 2.49}, "bond_angles_degrees": [99.4, 100.7, 103.8, 111.9, 117.1, 121.0], "iao_charge": 0.49, "iao_charge_in_the_clean_stack": 1.1}, {"atom": "O99", "bonds_angstrom": {"Si160": 1.595, "Si95": 1.674}, "bond_angles_degrees": [140.3], "iao_charge": -0.91, "iao_charge_in_the_clean_stack": -0.9}, {"atom": "O106", "bonds_angstrom": {"Si94": 1.649, "Si95": 1.654}, "bond_angles_degrees": [154.5], "iao_charge": -0.89, "iao_charge_in_the_clean_stack": -0.9}, {"atom": "Si160", "bonds_angstrom": {"O99": 1.595, "O220": 1.613, "O169": 1.631, "O236": 1.634}, "bond_angles_degrees": [100.4, 105.4, 107.7, 112.4, 113.3, 116.1], "iao_charge": 1.83, "iao_charge_in_the_clean_stack": 1.84}], "distances_across_the_defect_angstrom": {"Si94–Si95": 3.22, "Si77–Si80": 3.25, "Si95–Si80": 3.26, "Si94–Si80": 3.36, "Si94–Si77": 3.75, "Si77–Si95": 3.94}, "new_bonds_angstrom": {"Si94–O106": 1.65, "Si95–Si96": 2.45, "O99–Si160": 1.59}, "broken_bonds_angstrom": {"Si96–O99": 3.44, "O106–Si160": 3.25}, "largest_move_of_a_host_atom_angstrom": {"within 5 Å": 2.67, "beyond": 0.31}, "localised_orbitals": [{"eV": -0.29, "spin": "both", "filling": 1.0, "share_on_the_near_atoms": 0.49, "largest_shares": {"Si80": 0.12, "Si77": 0.11, "Ge70": 0.04, "Ge69": 0.03}}, {"eV": 0.53, "spin": "both", "filling": 1.0, "share_on_the_near_atoms": 0.66, "largest_shares": {"Si77": 0.21, "Si80": 0.17, "Si88": 0.07, "Si82": 0.06}}], "included_correction_for_periodic_images_eV": -0.32, "near_atoms_angstrom": {"O106": [0.22, 0.2, 1.39], "Si77": [-1.18, -1.17, -1.3], "Si80": [1.08, 1.16, -1.42], "Si94": [1.52, -0.81, 1.27], "Si95": [-0.55, 1.66, 1.36], "O97": [2.83, 0.11, 1.66], "O105": [1.24, -1.81, 2.55], "O99": [-1.38, 1.59, 2.82], "Ge84": [-2.56, 2.59, 0.08], "Ge86": [2.57, -2.61, -0.06], "Si88": [2.58, 2.64, -0.32], "Ge69": [-0.04, -2.7, -2.77], "Si82": [-2.69, -2.76, -0.29], "Ge70": [2.55, 0.0, -2.91], "Si96": [1.12, 3.46, 1.37], "Si66": [-2.64, -0.08, -2.85], "Ge71": [0.01, 2.64, -2.94], "O220": [-0.38, -0.49, 4.15], "Si160": [-1.49, 0.68, 4.12], "O107": [1.78, 3.71, 2.92], "Ge87": [-0.01, 5.32, 0.14], "O236": [-3.02, 0.22, 4.45], "O169": [-1.01, 1.57, 5.4]}}, "change of HSE06's formation energy in a cell of twice the area, eV": 0.31, "higher_forms_without_the_electronic_search": {"HSE06": [{"eV_higher": 0.13, "net_spin_moment_mu_B": 0, "new_bonds_angstrom": {"Si91–Si94": 2.47, "Si95–O97": 1.62}, "broken_bonds_angstrom": {"Si91–O97": 3.52}}], "r²SCAN": [{"eV_higher": 0.16, "net_spin_moment_mu_B": 0, "new_bonds_angstrom": {"Si91–Si94": 2.48, "Si95–O97": 1.62}, "broken_bonds_angstrom": {"Si91–O97": 3.53}}, {"eV_higher": 0.32, "net_spin_moment_mu_B": 0, "new_bonds_angstrom": {"Si94–Si95": 2.54}}, {"eV_higher": 0.42, "net_spin_moment_mu_B": 0, "new_bonds_angstrom": {"Si94–Si251": 2.39, "Si95–O105": 1.66}, "broken_bonds_angstrom": {"O105–Si251": 3.0}}, {"eV_higher": 0.79, "net_spin_moment_mu_B": 0, "new_bonds_angstrom": {"Si92–O99": 1.74, "Si95–Si96": 2.44}, "broken_bonds_angstrom": {"Si96–O99": 3.28}}, {"eV_higher": 0.88, "net_spin_moment_mu_B": 0, "new_bonds_angstrom": {"Si77–Si80": 2.62, "Si80–Si94": 2.6, "Si92–Si95": 2.42}, "broken_bonds_angstrom": {"Si80–Si88": 2.74, "Ge84–Si92": 3.88}}]}}], "charges_tried_and_not_held": {"HSE06": {"+2": "a hole lay in the stack's own filled states, wholly or in part"}, "r²SCAN": {"+4": "a hole lay in the stack's own filled states, wholly or in part", "+3": "a hole lay in the stack's own filled states, wholly or in part", "+2": "a hole lay in the stack's own filled states, wholly or in part", "−3": "the charge or a change of bonds went elsewhere in the stack", "−4": "the charge or a change of bonds went elsewhere in the stack"}}, "agreement_of_the_functionals": {"formation_energies_of_one_sign": "4 of 4"}, "run_times": ["r²SCAN relaxation in our DFT code, 18 runs (288 to 289 atoms): 192 to 2,004 s each on 16 vCPUs (AMD EPYC, AMD EPYC 9755, Intel Xeon, Intel Xeon 6975P-C).", "search of the defect's forms with the learned potential PET-MAD, 2 runs (288 atoms): 448 to 548 s each on 16 vCPUs (Intel Xeon).", "r²SCAN single point with a search for lower states in our DFT code (289 atoms): 392 s on 32 vCPUs (Intel Xeon).", "r²SCAN rough single points on the proposed forms in our DFT code, 6 runs (288 atoms): 213 to 1,127 s each on 16 vCPUs (AMD EPYC, Intel Xeon).", "r²SCAN relaxation in our DFT code, 14 runs (288 atoms): 359 to 3,325 s each on 32 vCPUs (AMD EPYC, AMD EPYC 9755, Intel Xeon).", "r²SCAN relaxation in our DFT code, 51 runs (288 to 289 atoms): 17 to 78 s each on one H100.", "relaxations with a learned potential, and not DFT, 8 runs (288 atoms): 5 to 18 s each on one shared H100.", "r²SCAN single point with a search for lower states in our DFT code, 7 runs (288 atoms): 22 to 44 s each on one H100.", "HSE06 relaxation in our DFT code, 2 runs (289 to 578 atoms): 46 to 80 s each on one H200.", "HSE06 single point with a search for lower states in our DFT code (289 atoms): 80 s on one H200.", "HSE06 relaxation in our DFT code, 10 runs (288 to 577 atoms): 28 to 254 s each on one H100.", "HSE06 single point with a search for lower states in our DFT code, 9 runs (288 atoms): 72 to 401 s each on one H100.", "HISS single point with a search for lower states in our DFT code, 4 runs (288 atoms): 97 to 122 s each on one H100.", "HISS single point with a search for lower states in our DFT code (289 atoms): 98 s on one H200.", "TASK single point with a search for lower states in our DFT code, 4 runs (288 atoms): 25 to 41 s each on one H100.", "TASK single point with a search for lower states in our DFT code (289 atoms): 223 s on 32 vCPUs (AMD EPYC)."]}